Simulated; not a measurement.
{"formula": "HfIrAu", "space_group": "I4mm", "property": "orbital make-up of the electronic states", "method": {"name": "r²SCAN, with Löwdin's projections of the states", "program": "our DFT code", "known_error": "In our tests on 61 crystals, our DFT code and VASP agreed within 0.05 eV on a centre and 1 point on a share nine times in ten, but another choice of orbitals often changes a share by 10 to 60% of itself, and typically moves a centre by 0.1 eV, or by 0.3 for an early metal's d and 0.7 for a metal's p."}, "notes": ["Our DFT code projects the states on free atoms' orbitals, made orthogonal by Löwdin's method, and our own script averages over energy, so counts and shares are approximate.", "A shell's centre is the mean energy of the middle 80% of its filled states, over all its element's atoms, and its marks are the means around their 10% and 90% points. Its count includes its share of the bonds, so a formally empty shell has one too.", "Energies are from the Fermi level, and states are counted down to −12 eV, or −17 for Hf 5d. A shell may have gaps between its marks, so its centre is a mean and needn't be a level. Weight in a distant band can pull a mark far out, and the centre too.", "Densities of states are of both spins, and are converged to about 5%, except beside narrow peaks and in dips. Those at the Fermi level are averaged over about 0.1 eV, so beside a steep edge they take in its tail.", "The rest of the states lies in shells that aren't named, such as most elements' outer s, or in no orbital, as between the atoms. Most metals' empty p shells aren't projected on, so their neighbours' counts and shares take in part of that weight.", "These states are calculated without spin–orbit coupling, which would split Au 5d, Hf 5d and Ir 5d."], "values": {"filled_shells": {"Hf 5d": {"electrons_per_atom": 3.0, "centre_eV": -2.96, "lower_mark_eV": -5.9, "upper_mark_eV": -0.5}, "Ir 5d": {"electrons_per_atom": 8.1, "centre_eV": -2.42, "lower_mark_eV": -5.1, "upper_mark_eV": -0.8}, "Au 5d": {"electrons_per_atom": 9.6, "centre_eV": -4.86, "lower_mark_eV": -6.0, "upper_mark_eV": -2.4}}, "states_at_the_fermi_level_per_eV_per_atom": 0.44, "mean_states_per_eV_per_atom_in_ranges_from_the_fermi_level": {"−1.5 to 0 eV": 0.93, "−0.3 to 0 eV": 0.44, "0 to 0.3 eV": 0.42, "0 to 1.5 eV": 0.34}, "shares_at_the_fermi_level_percent": {"Ir 5d": 46, "Hf 5d": 32, "Au 5d": 2, "the rest": 20}, "states_at_the_fermi_level_per_eV_per_atom_of_its_element": {"Hf 5d": 0.42, "Ir 5d": 0.61, "Au 5d": 0.027}}, "structure": {"cell": {"a": 3.429, "c": 8.913}, "sites": [["Hf", "2a", 0, 0, 0], ["Ir", "2a", 0, 0, 0.3561], ["Au", "2a", 0, 0, 0.6753]], "relaxed_in": "r²SCAN", "starting_structure": "a calculated one from the Alexandria database"}, "ground_state": {"method": "r²SCAN", "program": "our DFT code", "energy_above_hull_meV_per_atom": 99, "magnetic_order": "none"}, "notes_on_the_results": {"notes": ["Within 1.5 eV of the Fermi level the density of states, per eV and atom and averaged over about 0.1 eV, is highest (1.66) at −1.40 eV. It stays above half of that from −1.58 to −1.12 eV, which reaches beyond those 1.5 eV. Within 1.5 eV of the Fermi level it is lowest (0.24) at the upper end of that range."]}, "run_times": {"this_property": ["Our DFT code, r²SCAN single point with density of states (3 atoms, 11×11×11 k-mesh, 20×20×20 k-mesh for the density of states): 41 s on 4 vCPUs (AMD EPYC)."]}}